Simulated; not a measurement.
{"formula": "CuPdSe", "space_group": "C2/m", "property": "relaxed structure and formation energy", "method": {"name": "r²SCAN", "program": "dft", "known_error": "On compounds other than oxides and halides in our tests, it missed measured formation enthalpies by 0.06 eV per atom and volumes by 1.6% on average. Its competing phases and elements may have used any of our builds. Put on one zero, their energies agreed within 0.13 meV per atom in nine of ten, but about one magnetic run in fifty ended in another state."}, "notes": ["A learned potential took the relaxation's first steps, and DFT finished it. No distortion of lower symmetry was looked for, except any that an order of spins or orbitals brings, so the crystal may be unstable against one.", "The hull is built from a list of measured and predicted phases of these elements, in the same method. Most of those were relaxed by a learned potential and then loosely by DFT, which in a few left the potential's cell as it was.", "In our tests the cohesive energies of 22 transition metals missed by 0.4 eV per atom on average, and a compound carries its elements' errors in proportion.", "The states at the Fermi level are averaged over about 0.1 eV.", "The formation energy is relative to fcc Cu, fcc Pd (ferromagnetic in r²SCAN, unlike the real metal; the moments lower that metal by about 10 meV per Pd atom) and trigonal Se.", "Our list of phases has no other structure of this formula, so none was compared."], "structure": {"cell": {"a": 8.673, "b": 3.723, "c": 6.251, "beta": 104.11}, "sites": [["Cu", "4i", 0.1251, 0, 0.424], ["Pd", "4i", 0.3996, 0, 0.2705], ["Se", "4i", 0.324, 0, 0.8084]], "relaxed_in": "r²SCAN", "before_relaxation": {"source": "a calculated one from the Alexandria database", "space_group": "C2/m", "cell": {"a": 8.711, "b": 3.801, "c": 6.246, "beta": 104.36}, "sites": [["Cu", "4i", 0.1256, 0, 0.4223], ["Pd", "4i", 0.3989, 0, 0.2696], ["Se", "4i", 0.3241, 0, 0.8124]]}}, "values": {"formation_energy_eV_per_atom": -0.16, "energy_above_hull_meV_per_atom": 108, "cohesive_energy_eV_per_atom": 3.67, "band_gap_eV": 0.0, "states_at_fermi_level_per_eV_per_atom": 0.53, "unenhanced_sommerfeld_coefficient_mJ_per_K2_per_mol_of_atoms": 1.25, "density_g_per_cm3": 8.45, "volume_Å3_per_atom": 16.31, "magnetic_order": "none", "dimensions_of_bonding": 3, "is_polar": false, "nearest_neighbours_Å": {"Cu–Se": 2.47, "Pd–Se": 2.56}, "neighbours": {"Cu": "3 Se (2 at 2.47 and 1 at 2.59 Å), 3 Cu (1 at 2.57 and 2 at 2.84 Å) and 5 Pd (2 at 2.70, 2 at 2.71 and 1 at 2.78 Å)", "Pd": "4 Se (1 at 2.56, 2 at 2.65 and 1 at 2.80 Å), 5 Cu (2 at 2.70, 2 at 2.71 and 1 at 2.78 Å) and 1 Pd at 2.97 Å", "Se": "3 Cu (2 at 2.47 and 1 at 2.59 Å) and 4 Pd (1 at 2.56, 2 at 2.65 and 1 at 2.80 Å)"}, "lowest_mixture_of_other_formulas": [{"formula": "PdSe", "space_group": "P4_2/m", "share_of_atoms": 0.518, "formation_energy_eV_per_atom": -0.389, "structure_is_from": "the Materials Project"}, {"formula": "PdCu3", "space_group": "P4/mmm", "share_of_atoms": 0.296, "formation_energy_eV_per_atom": -0.102, "structure_is_from": "the Materials Project"}, {"formula": "Cu3Se2", "space_group": "P-42_1m", "share_of_atoms": 0.185, "formation_energy_eV_per_atom": -0.191, "structure_is_from": "the Materials Project"}], "energy_above_that_mixture_meV_per_atom": 108}, "notes_on_the_results": {"notes": ["Through its 3 Se, Cu shares edges with 2 Cu and 1 Pd, and corners with 2 Cu (Cu–Se–Cu 98°) and 10 Pd. Through its 4 Se, Pd shares edges with 1 Cu and 3 Pd, and corners with 10 Cu and 6 Pd (Pd–Se–Pd 89 to 130°).", "No lower state came from starting with parallel or opposed spins."]}, "run_times": {"relaxation_and_ground_state": ["The learned potential PET-MAD, first guess at the structure, which DFT may not use (6 atoms): 11 s on 4 vCPUs (Intel Xeon).", "r²SCAN single point, 7 runs (6 atoms): from 14 s (100 k-points, spin-polarised) to 40 s (972 k-points) on 4 vCPUs (Intel Xeon), summing to 3.2 min.", "r²SCAN single point, 4 runs (12 atoms, 192 k-points, spin-polarised, light settings): 13 to 33 s each on 16 vCPUs (Intel Xeon), summing to 87 s.", "r²SCAN relaxation (6 atoms, 400 k-points, 7 steps): 26 s on 16 vCPUs (Intel Xeon).", "r²SCAN single point with band energies (6 atoms, 480 k-points, bands at 614 k-points): 13 s on 16 vCPUs (Intel Xeon).", "Together these used 47 vCPU-minutes."]}}